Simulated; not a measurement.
{"formula": "CuZn2Ta2O8", "space_group": "C2/c", "property": "orbital make-up of the electronic states", "method": {"name": "r²SCAN+U (U = 3 eV on Cu), with Löwdin's projections of the states", "program": "our DFT code", "known_error": "In our tests on eleven compounds of Cr to Ni, VASP's U, which acts on other orbitals than our DFT code's, gave the d states 1 to 9 points more of the valence edge, in one made the lowest empty state another band's, and moved the d states' centre up by up to 0.4 eV and the anion's p down by up to 0.6 in the five where those were compared, while another choice of orbitals often changes a share by 10 to 60% of itself."}, "notes": ["Our DFT code projects the states on free atoms' orbitals, made orthogonal by Löwdin's method, and our own script averages over energy, so counts and shares are approximate.", "A shell's centre is the mean energy of the middle 80% of its filled states, over all its element's atoms, and its marks are the means around their 10% and 90% points. Its count includes its share of the bonds, so a formally empty shell has one too.", "What a shell has below the lowest energy that is counted, as in the 2s bands of N, O and F, is left out, so its count can be short.", "In our tests against measurement (in arXiv:1505.05245 and arXiv:2007.11150), r²SCAN put the d states of Zn and Cd 1.6 to 3.2 eV too high.", "Energies are from the valence-band top, and states are counted down to −12 eV, or −17 for Zn 3d. A shell may have gaps between its marks, so its centre is a mean and needn't be a level. Weight in a distant band can pull a mark far out, and the centre too.", "The U lowers the filled states of the shell that it acts on and raises the empty ones, so these figures depend on its size.", "The shares of the highest filled and the lowest empty state are means over any states that are degenerate with them. Those within 0.3 eV can differ, since a flatter band nearby can outweigh that state.", "The rest of the states lies in shells that aren't named, such as most elements' outer s, or in no orbital, as between the atoms. Most metals' empty p shells aren't projected on, so their neighbours' counts and shares take in part of that weight.", "These states are calculated without spin–orbit coupling, which would split Ta 5d.", "The remaining notes are on the crystal's structure and ground state.", "In our tests on ten oxides and oxychlorides of divalent Cu, the gap in r²SCAN with a U missed measured ones by 0.4 eV on average, and was from 1.0 too narrow to 0.4 too wide.", "r²SCAN+U can choose the wrong magnetic order, or give one to a crystal that really has none."], "caution": "The crystal's structure or ground state is in some doubt; see the notes after the results.", "values": {"filled_shells": {"Cu 3d": {"electrons_per_atom": 9.1, "centre_eV": -3.27, "lower_mark_eV": -5.3, "upper_mark_eV": -1.1}, "Zn 3d": {"electrons_per_atom": 9.9, "centre_eV": -4.52, "lower_mark_eV": -5.7, "upper_mark_eV": -2.3}, "Ta 5d": {"electrons_per_atom": 2.3, "centre_eV": -3.94, "lower_mark_eV": -5.8, "upper_mark_eV": -1.6}, "O 2p": {"electrons_per_atom": 5.0, "centre_eV": -2.8, "lower_mark_eV": -5.5, "upper_mark_eV": -0.7}}, "shares_within_0.3_eV_of_the_valence_band_top_percent": {"O 2p": 67, "Cu 3d": 24, "Zn 3d": 4, "Ta 5d": 2, "the rest": 3}, "shares_within_0.3_eV_of_the_conduction_band_bottom_percent": {"Cu 3d": 67, "O 2p": 16, "Ta 5d": 10, "the rest": 6}, "shares_of_the_highest_filled_state_percent": {"O 2p": 66, "Cu 3d": 26, "Zn 3d": 4, "Ta 5d": 1, "the rest": 3}, "shares_of_the_lowest_empty_state_percent": {"Cu 3d": 65, "Ta 5d": 18, "O 2p": 11, "the rest": 5}, "other_spins_edge_below_the_valence_band_top_eV": 0.17, "other_spins_edge_above_the_conduction_band_bottom_eV": 2.27, "top_and_bottom_have_opposite_spins": false}, "structure": {"cell": {"a": 19.033, "b": 5.93, "c": 5.162, "beta": 91.86}, "sites": [["Cu", "4e", 0, 0.1437, 0.25], ["Zn", "8f", 0.2207, 0.1533, 0.2392], ["Ta", "8f", 0.1149, 0.3403, 0.73], ["O", "8f", 0.0574, 0.1319, 0.5636], ["O", "8f", 0.0708, 0.3863, 0.0617], ["O", "8f", 0.181, 0.3992, 0.4374], ["O", "8f", 0.1922, 0.1443, 0.8645]], "relaxed_in": "r²SCAN+U (U = 3 eV on Cu)", "starting_structure": "a calculated one from the Materials Project"}, "ground_state": {"method": "r²SCAN+U", "program": "our DFT code", "energy_above_hull_meV_per_atom": 33, "magnetic_order": "ferromagnetic", "kind_of_order_is_decided_in_this_method": false}, "notes_on_the_results": {"notes": ["The remaining notes are on the crystal's structure and ground state.", "The magnetic order is undecided, since the lowest states are too close to rank with confidence.", "The gap depends on the order: in r²SCAN+U and on the same k-points, another state, with opposed spins and no net moment, has a gap that is 0.06 eV wider.", "The electrons with a U may settle in several states, and this is the lowest that a search found in this cell."]}, "run_times": {"this_property": ["Our DFT code, r²SCAN+U single point with density of states (26 atoms, 5×5×5 k-mesh, 1,100-point k-mesh for the density of states, spin-polarised): 9.8 min on 16 vCPUs (AMD EPYC)."]}}